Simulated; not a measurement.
{"property": "XPS core-level shifts at a defect", "host": "bixbyite Y₂O₃", "formula": "Y2O3", "space_group": "Ia-3", "defect": "an interstitial O next to an interstitial O", "symbol": "O_i–O_i(-2)", "charge": -2, "series": ["Core-level shifts of the host's atoms around native defects in bixbyite Y₂O₃"], "method": "Every value is calculated by DFT, and not measured, in the plane-wave PAW program VASP 6.6.1. The cell has 160 sites, on a lattice from r²SCAN in our DFT code, with one mean-value k-point, a cutoff of 410 eV and the PAW files O and Y_sv. The start is the lowest state of this charge in an earlier search of many sites, shapes and spins, in r²SCAN and HSE06. Its relaxation is in the meta-GGA r²SCAN, as a closed shell. That state's bonds, charges and core levels are used to choose at most three atoms, within 5.5 Å of the defect. On that structure, r²SCAN, the screened hybrid HSE06 and the GGA PBEsol give each one's binding energy as the difference of two total energies (ΔSCF), without and with a whole core hole. Its electron leaves the cell, the valence electrons relax, and the atoms and the other core electrons are held. The hole has no spin, and there is no spin–orbit coupling. Such an energy holds a constant of the PAW file, so only its shift is given, from a reference in the same supercell. Our own code aligns each cell with the perfect one by its far atoms' core levels, and takes out the potential of a charged defect's images, as Kumagai and Oba's point charges (Phys. Rev. B 89, 195205) in the crystal's calculated static permittivity. Bader charges are from critic2, with the smooth valence density summed in the whole density's basins, so they can differ from all-electron ones. The warm-ups start from neutral atoms' density, which in a charged cell draws a harmless warning from VASP's mixer (BRMIX).", "definitions": "A positive shift is to a higher binding energy. It's that between two peaks of one sample, with one Fermi level, in the limit of few defects. A defect that moves the Fermi level also moves all the peaks together, which isn't counted. A charged defect's own potential is counted, with no screening by free carriers or by a nearby defect of the other sign. The initial-state part is from the Kohn–Sham core level in the ground state, and the screening part is the rest, which is negative where the electrons screen the hole better than at the reference. The final state is the one that an SCF with a closed shell reached, and there are no satellites, widths or intensities. Few atoms lie beside a dilute defect, so a shift doesn't show that its peak could be seen. A small v is a vacancy.", "lab_check": "This method missed its lab check, whose mark was a mean miss of 25%. On 36 shifts of a host's atom with one or two known bonds changed, r²SCAN's mean miss was 0.63 eV, or 56% of the measured shifts' mean size (59% in HSE06 and 52% in PBEsol). Of the 34 that were measured at 0.3 eV or more, it gave 33 the right sign and 1 almost no shift, but it gave the smaller shift of Si–H in silicon the wrong sign. All are lines of O, C, Si, Ge or As, so no metal's line was checked, and none was measured at a lone defect in a bulk crystal. They are of the same bond at a surface, at an interface or in a film, where its strain, screening and charge differ. Our shift was too large in 13 of the 14 where our defect was charged (mostly O–H), and too small in 15 of the 22 where it was neutral. On 6 shifts between two forms of a guest, mostly in heavily doped or implanted samples, r²SCAN's mean miss was 2.55 eV (89%), with every sign right. Most of that miss is from two shifts in SiO₂ between forms of opposite charge, which it made about 2.5 times too large.", "known_error": "In our tests in r²SCAN, a cell about twice as large moved 35 shifts at 16 charged defects by a mean 0.02 eV (1.5% of their mean size) and at most 0.08, and 12 shifts at 6 neutral ones by a mean 0.04 eV (6%) and at most 0.15, at a deep defect in silicon. A cutoff of 600 eV with harder PAW files for the light elements moved 20 shifts by a mean 0.01 eV (0.7%). Like atoms' core levels in the perfect cells differ by up to 0.04 eV, and mostly by under 0.01, so a shift of under 0.1 eV means little. Searching 61 defects again, with three times the random moves, found a lower state at 7 of their 183 stable charges (4%).", "lines": [{"line": "O 1s", "atom": "O1", "which": "part of the defect itself, on no site of O's own or sharing one", "neighbours_in_r²SCAN": "1 O at 1.49 Å and 3 Y at 2.21 to 2.40 Å", "Bader_charge_in_r²SCAN_e": -0.78, "against": "the line of O in the perfect crystal", "shift_eV": {"r²SCAN": 2.14, "HSE06": 2.28, "PBEsol": 2.03}, "agreement_between_methods": "The three methods agree on the sign. They span 0.25 eV, or 12% of their mean size.", "parts_in_r²SCAN_eV": {"initial_state": 1.91, "screening": 0.23}, "alignment_and_images_included_in_r²SCAN_eV": -0.37, "reference_sites_in_r²SCAN": [{"neighbours": "4 Y at 2.25 to 2.33 Å", "Bader_charge_e": -1.47}]}, {"line": "Y 3d", "atom": "Y4", "which": "the Y whose bonds the defect changes most, or one of several such, which is on or near a site of its own, 2.2 Å from the nearest part of the defect", "neighbours_in_r²SCAN": "7 O at 2.16 to 2.48 Å", "Bader_charge_in_r²SCAN_e": 2.2, "against": "the line of Y on the same kind of site in the perfect crystal", "shift_eV": {"r²SCAN": -0.92, "HSE06": -0.96, "PBEsol": -0.88}, "shift_from_the_mean_line_of_all_its_sites_eV": {"r²SCAN": -0.95, "HSE06": -0.99, "PBEsol": -0.91}, "agreement_between_methods": "The three methods agree on the sign. They span 0.08 eV, or 9% of their mean size.", "parts_in_r²SCAN_eV": {"initial_state": -0.91, "screening": -0.01}, "alignment_and_images_included_in_r²SCAN_eV": -0.38, "reference_sites_in_r²SCAN": [{"share": 0.25, "neighbours": "6 O at 2.28 Å", "Bader_charge_e": 2.21, "shift_from_the_mean_eV": 0.08}, {"is_this_atom's": true, "share": 0.75, "neighbours": "6 O at 2.25 to 2.33 Å", "Bader_charge_e": 2.2, "shift_from_the_mean_eV": -0.03}]}, {"line": "O 1s", "atom": "O2", "which": "of the O at and around the defect, the one with the largest negative initial-state shift, which is part of the defect itself, on no site of O's own or sharing one", "neighbours_in_r²SCAN": "4 Y at 2.16 to 2.23 Å and 6 O at 2.61 to 2.70 Å", "Bader_charge_in_r²SCAN_e": -1.4, "against": "the line of O in the perfect crystal", "shift_eV": {"r²SCAN": -1.32, "HSE06": -1.36, "PBEsol": -1.2}, "agreement_between_methods": "The three methods agree on the sign. They span 0.16 eV, or 12% of their mean size.", "parts_in_r²SCAN_eV": {"initial_state": -1.42, "screening": 0.1}, "alignment_and_images_included_in_r²SCAN_eV": -0.37, "reference_sites_in_r²SCAN": [{"neighbours": "4 Y at 2.25 to 2.33 Å", "Bader_charge_e": -1.47}]}], "structure_in_r²SCAN": {"shape": "One O lies between the sites, with 4 Y at 2.16 to 2.23 Å and 6 O at 2.61 to 2.70 Å. One O lies 0.88 Å from a 4-fold site of O, with 1 O at 1.49 Å and 3 Y at 2.21 to 2.40 Å. Those two atoms are 5.55 Å apart. Of the host's other atoms, these have drawn apart: Y–O from 2.28 to 3.13 Å.", "largest_force_eV_per_Å": 0.03, "triplet_above_the_closed_shell_at_this_structure_and_k_point_eV": 3.88, "nearest_and_most_shifted_atoms": {"columns": "atom, x, y and z (Å from the defect's middle), Bader charge (e), and initial-state shift (eV; O 1s and Y 3d) from its own site in the perfect crystal, or for one of the defect's own atoms from its reference", "rows": ["O1 -1.404 1.590 -1.790 -0.78 +1.91", "O2 1.405 -1.590 1.790 -1.40 -1.42", "O3 -0.443 1.466 -0.659 -0.78 +1.72", "Y4 -0.024 -0.329 0.770 +2.20 -0.91", "Y5 0.225 3.027 -2.184 +2.19 -0.59", "Y6 0.295 -3.011 3.070 +2.21 -0.70", "Y7 2.669 -0.267 3.051 +2.21 -0.62", "Y8 -2.625 -0.237 -2.125 +2.20 -0.37", "Y9 2.688 -2.649 0.308 +2.21 -0.68", "Y10 -2.410 2.527 0.176 +2.21 -0.16", "O11 1.868 -4.158 1.762 -1.44 -0.83", "O12 1.394 -1.095 -0.811 -1.44 -0.83", "O13 4.061 -1.634 1.780 -1.44 -0.73", "O14 1.278 -1.509 4.443 -1.44 -0.74", "O15 -1.222 -1.551 2.282 -1.45 -0.78", "O16 1.416 1.111 1.704 -1.44 -0.74"]}, "primitive_cell_Å": ["5.3045 5.3045 5.3045", "5.3045 -5.3045 -5.3045", "-5.3045 5.3045 -5.3045"], "supercell_matrix": [[-1, 1, 0], [0, -1, 1], [1, 2, 1]], "nearest_image_Å": 15}, "run_times": ["r²SCAN relaxation in VASP, with core levels and a triplet's single point (162 atoms): 2,266 s on 16 vCPUs (AMD EPYC).", "r²SCAN relaxation of the perfect cell in VASP, with core levels and Bader charges (160 atoms): 566 s on 16 vCPUs (AMD EPYC).", "r²SCAN single point in VASP, and its Bader charges in critic2, 2 runs (160 to 162 atoms): 321 to 779 s each on 16 vCPUs (AMD EPYC).", "r²SCAN single points without a core hole and with each, in VASP, from a semilocal warm-up, 3 runs (160 to 162 atoms): 897 to 3,636 s each on 16 vCPUs (AMD EPYC).", "HSE06 single point without a core hole, in VASP, from a semilocal warm-up, 2 runs (160 to 162 atoms): 3,844 to 3,979 s each on 16 vCPUs (AMD EPYC).", "HSE06 single point with a core hole, in VASP, from a semilocal warm-up, 6 runs (160 to 162 atoms): 3,004 to 4,865 s each on 16 vCPUs (AMD EPYC, Intel Xeon).", "PBEsol single points without a core hole and with each, in VASP, from a semilocal warm-up, 3 runs (160 to 162 atoms): 494 to 1,552 s each on 16 vCPUs (AMD EPYC).", "PBEsol single point without a core hole, in VASP, from a semilocal warm-up (160 atoms): 256 s on 16 vCPUs (AMD EPYC)."]}